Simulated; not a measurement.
{"formula": "NiBi3", "space_group": "Pnma", "property": "dilute substitutional solute", "of": {"solute": "Ba"}, "method": {"name": "r²SCAN+rVV10 supercell, relaxed in a fixed cell and corrected for its strain", "program": "dft", "known_error": "In pure non-magnetic metals, plain r²SCAN missed 22 measured heats of solution by 0.13 eV on average and up to 0.5, 32 changes of volume by 0.6 Å³ and up to 3.8, with transition metals' the worst, and 18 bindings with a vacancy by 0.07 eV and up to 0.2, and all three heats at saturation were 0.3 to 0.7 eV too high; no compound was checked."}, "notes": ["One atom of Ba took the place of one of Bi or Ni in a supercell of 48 atoms that repeats every 9.8 Å, and the atoms were relaxed in the fixed cell. Each of four unlike sites was calculated.", "An element's sites are numbered in the order in which the structure lists them.", "The values leave out spin–orbit coupling."], "caution": "Some of these results are doubtful; see the notes after them.", "values": {"replaces": "Bi", "site": ["Bi", "4c", 0.3828, 0.25, 0.083], "heat_of_solution_from_its_element_eV": -2.09, "chemical_potential_of_the_replaced_atom_for_that_heat_from_its_element_eV": 0.0, "heat_of_solution_at_saturation_eV": 0.36, "change_of_volume_Å3_per_solute_atom": 8.7}, "structure": {"cell": {"a": 8.84, "b": 4.139, "c": 11.42}, "sites": [["Ni", "4c", 0.0901, 0.25, 0.0176], ["Bi", "4c", 0.3061, 0.25, 0.3873], ["Bi", "4c", 0.3828, 0.25, 0.083], ["Bi", "4c", 0.4044, 0.25, 0.6736]], "relaxed_in": "r²SCAN+rVV10", "starting_structure": "a calculated one from the Materials Project"}, "ground_state": {"method": "r²SCAN+rVV10", "program": "dft", "energy_above_hull_meV_per_atom": 13, "magnetic_order": "none"}, "notes_on_the_results": {"notes": ["Its heat of solution on Bi2 is −2.09 eV, counted from bcc Ba (space group Im-3m), so dissolving it gives off heat. That is for the growth of the host that favours the solute most, with a chemical potential, counted from the element at 0 K, of 0.00 eV for Bi, in equilibrium with elemental Bi. The heat would be −2.03 eV on Bi3, −1.86 eV on Bi1 and −0.79 eV on Ni, in the growth that favours each. At saturation the heat on Bi2 is 0.36 eV, with chemical potentials, counted from the elements at 0 K, of −2.45 eV for Ba and 0.00 eV for Bi, in equilibrium with elemental Bi and solid BaBi₂ (structure by analogy). That heat depends on how stable solid BaBi₂ really is, for which only a predicted structure was used. The higher the heat at saturation, the less dissolves.", "With the Ba on Bi2, relaxing moves the nearest atom, Ni, by 0.16 Å outwards. The Ba ends 0.46 Å off the site, and as nearest neighbours has 1 Ni at 3.31 Å and 10 Bi at 3.52 to 3.76 Å. By the cell's stress and the host's bulk modulus, each atom of Ba would swell the crystal by 8.7 Å³, or 33% of a mean atom's volume. This state has no moments, and no run started with one on the solute.", "On Bi3 the Ba would change the volume by +6.8 Å³, ends 0.71 Å off the site, and has 3 Ni at 3.32 to 3.42 Å and 10 Bi at 3.40 to 3.85 Å. On Bi1 it would change the volume by +9.3 Å³, ends 0.58 Å off the site, and has 3 Ni at 3.23 to 3.39 Å and 9 Bi at 3.41 to 3.68 Å.", "With the Ba on Ni, a check fails. Of the 25 atoms over 5.2 Å away, it moves 1 by more than the 0.5 Å that is allowed. The largest such move is Bi's 0.53 Å, so the supercell may be too small for it, or the crystal unstable. That bears only on a much dearer site's figure.", "No site between the atoms was calculated. Each cell was relaxed again after the Ba had been pushed 0.3 Å off its place, so that no symmetry could hold it. That gained no more than 0.02 eV. A lower form may still have been missed. Zero-point motion and the entropy of vibrations are left out."]}, "run_times": {"this_property": ["Choice of a supercell: 3 s on 16 vCPUs (AMD EPYC).", "r²SCAN+rVV10 single point (16 atoms, 360 k-points): 61 s on 16 vCPUs (AMD EPYC).", "r²SCAN+rVV10 single point, 14 runs: from 75 s (16 atoms, 360 k-points) to 5.0 min (48 atoms, 120 k-points) on 16 vCPUs, summing to 44 min.", "r²SCAN+rVV10 relaxation in a fixed cell, 12 runs (48 atoms, 18 k-points): from 71 s (6 steps) to 4.3 min (28 steps) on 16 vCPUs, summing to 25 min.", "Together these used 19 vCPU-hours.", "Its runs, timed or not, include those on the perfect crystal, but not any shared ones behind its elements' energies and its competing phases."]}}